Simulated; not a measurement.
{"series": "A molecule breaks one of a surface atom's bonds (the etchant: HF; the proton's relay: HF; the surface: amorphous Si₂N₂O with 1.7 NH₂, 3.4 OH and 3.4 NH per nm²; the site: 2; the atom's end groups: (NH₂); the atom's bonds to the solid: 3; the kind of bond: one to the solid)", "what_changes": "the bond", "about": "These values are gathered from the members' own records, and the series may have further members that aren't given here. A pair of members is compared in the methods that have both. The methods disagree on it if two put it in opposite orders, each by more than any stated margin, and it's otherwise too close to tell if one is within that margin. Signs are counted likewise. A percentage is null where the mean size is within the margin. Agreement between methods doesn't show that they're right.", "quantities": [{"quantity": "the largest rise on the whole way from the reactants to the products, any desorption included, in eV", "methods_and_checks": ["Plane-wave PAW DFT on slabs in VASP 6.6.1, with no zero-point terms. A learned potential proposed the structures, r²SCAN+rVV10 converged them, and any other method is a single point on those. Where 17 saddles from the same search were set against experiments, mostly for small molecules on silicon and metals, r²SCAN+rVV10's energy from the gas was off by 0.38 eV on average (70% of their mean size), and too low in 16. Against seven measured activation energies of eliminations from silanes, halodisilanes and germanes in the gas, r²SCAN+rVV10 with zero-point terms was off by 0.18 eV on average (8%), and missed our mark on the changes between like reactions (0.28 eV off, or about 100% of their mean size). On those molecules ωB97M-V (7%) and CCSD(T) (5%) met our marks. The highest step of one atom's removal didn't predict the measured activation energies of eight whole etches of Si and SiO₂, and missed our mark. Three of those, all by halogens or their atoms, had a stage for which no path to a stable product was found, and the other five were off by 0.8 eV on average (about 80%). These checks, and any counts of repeated searches, are from calculations in our DFT code, another code. The quickest 26 of 28 steps that were searched afresh in both codes had the same sort of outcome, though in one a search found only a part of the path. Their r²SCAN+rVV10 barriers and other energies differed by a mean 0.018 eV (under 2%), and by at most 0.05 eV but for two reaction energies (0.13 and 0.28 eV), whose searches probably found different products. The other 2 weren't compared. RPBE has no dispersion term, so can put a state that dispersion binds, as it does a large adsorbed molecule, far too high. The methods' agreement is therefore also counted without it."]}, {"quantity": "the adsorption energy, in eV", "methods_and_checks": ["Plane-wave PAW DFT on slabs in VASP 6.6.1, with no zero-point terms. A learned potential proposed the structures, r²SCAN+rVV10 converged them, and any other method is a single point on those. Where 17 saddles from the same search were set against experiments, mostly for small molecules on silicon and metals, r²SCAN+rVV10's energy from the gas was off by 0.38 eV on average (70% of their mean size), and too low in 16. Against seven measured activation energies of eliminations from silanes, halodisilanes and germanes in the gas, r²SCAN+rVV10 with zero-point terms was off by 0.18 eV on average (8%), and missed our mark on the changes between like reactions (0.28 eV off, or about 100% of their mean size). On those molecules ωB97M-V (7%) and CCSD(T) (5%) met our marks. The highest step of one atom's removal didn't predict the measured activation energies of eight whole etches of Si and SiO₂, and missed our mark. Three of those, all by halogens or their atoms, had a stage for which no path to a stable product was found, and the other five were off by 0.8 eV on average (about 80%). These checks, and any counts of repeated searches, are from calculations in our DFT code, another code. The quickest 26 of 28 steps that were searched afresh in both codes had the same sort of outcome, though in one a search found only a part of the path. Their r²SCAN+rVV10 barriers and other energies differed by a mean 0.018 eV (under 2%), and by at most 0.05 eV but for two reaction energies (0.13 and 0.28 eV), whose searches probably found different products. The other 2 weren't compared. RPBE has no dispersion term, so can put a state that dispersion binds, as it does a large adsorbed molecule, far too high. The methods' agreement is therefore also counted without it."], "members": [{"member": "to *N (a back bond)", "note": "Its own record lists a doubt.", "r²SCAN+rVV10": -1.82, "HSE06-D3(BJ)": -1.64, "rev-vdW-DF2": -1.72, "RPBE": -1.02}, {"member": "to *O (a back bond)", "note": "Its own record lists a doubt.", "r²SCAN+rVV10": -1.82, "HSE06-D3(BJ)": -1.64, "rev-vdW-DF2": -1.72, "RPBE": -1.01}], "agreement": {"margin": 0.03, "all methods but RPBE": {"on_each_member's_sign": {"agree": 2, "disagree": 0}, "on_each_pair's_order": {"agree": 0, "disagree": 0, "too_close_to_tell": 1}}, "all methods": {"on_each_member's_sign": {"agree": 2, "disagree": 0}, "on_each_pair's_order": {"agree": 0, "disagree": 0, "too_close_to_tell": 1}}, "HSE06-D3(BJ) against r²SCAN+rVV10": {"on_each_member's_sign": {"agree": 2, "disagree": 0}, "on_each_pair's_order": {"agree": 0, "disagree": 0, "too_close_to_tell": 1}, "mean_difference": 0.18, "mean_absolute_difference_as_percent_of_the_mean_size": 9.9, "mean_absolute_difference_in_changes_between_members_as_percent_of_their_mean_size": null}, "rev-vdW-DF2 against r²SCAN+rVV10": {"on_each_member's_sign": {"agree": 2, "disagree": 0}, "on_each_pair's_order": {"agree": 0, "disagree": 0, "too_close_to_tell": 1}, "mean_difference": 0.1, "mean_absolute_difference_as_percent_of_the_mean_size": 5.5, "mean_absolute_difference_in_changes_between_members_as_percent_of_their_mean_size": null}, "RPBE against r²SCAN+rVV10": {"on_each_member's_sign": {"agree": 2, "disagree": 0}, "on_each_pair's_order": {"agree": 0, "disagree": 0, "too_close_to_tell": 1}, "mean_difference": 0.805, "mean_absolute_difference_as_percent_of_the_mean_size": 44.2, "mean_absolute_difference_in_changes_between_members_as_percent_of_their_mean_size": null}}}, {"quantity": "the reaction energy, in eV", "methods_and_checks": ["Plane-wave PAW DFT on slabs in VASP 6.6.1, with no zero-point terms. A learned potential proposed the structures, r²SCAN+rVV10 converged them, and any other method is a single point on those. Where 17 saddles from the same search were set against experiments, mostly for small molecules on silicon and metals, r²SCAN+rVV10's energy from the gas was off by 0.38 eV on average (70% of their mean size), and too low in 16. Against seven measured activation energies of eliminations from silanes, halodisilanes and germanes in the gas, r²SCAN+rVV10 with zero-point terms was off by 0.18 eV on average (8%), and missed our mark on the changes between like reactions (0.28 eV off, or about 100% of their mean size). On those molecules ωB97M-V (7%) and CCSD(T) (5%) met our marks. The highest step of one atom's removal didn't predict the measured activation energies of eight whole etches of Si and SiO₂, and missed our mark. Three of those, all by halogens or their atoms, had a stage for which no path to a stable product was found, and the other five were off by 0.8 eV on average (about 80%). These checks, and any counts of repeated searches, are from calculations in our DFT code, another code. The quickest 26 of 28 steps that were searched afresh in both codes had the same sort of outcome, though in one a search found only a part of the path. Their r²SCAN+rVV10 barriers and other energies differed by a mean 0.018 eV (under 2%), and by at most 0.05 eV but for two reaction energies (0.13 and 0.28 eV), whose searches probably found different products. The other 2 weren't compared. RPBE has no dispersion term, so can put a state that dispersion binds, as it does a large adsorbed molecule, far too high. The methods' agreement is therefore also counted without it."], "members": [{"member": "to *N (a back bond)", "note": "Its own record lists a doubt. It's to the lowest product found. The path's own is -0.56 eV in r²SCAN+rVV10. ", "r²SCAN+rVV10": -0.81, "HSE06-D3(BJ)": -0.68, "rev-vdW-DF2": -0.6, "RPBE": -0.12}, {"member": "to *O (a back bond)", "note": "Its own record lists a doubt. It's to the lowest product found, which is at another bond or site than the path. The path's own is -0.43 eV in r²SCAN+rVV10.", "r²SCAN+rVV10": -0.65, "HSE06-D3(BJ)": -0.61, "rev-vdW-DF2": -0.49, "RPBE": -0.09}], "agreement": {"margin": 0.03, "all methods but RPBE": {"on_each_member's_sign": {"agree": 2, "disagree": 0}, "on_each_pair's_order": {"agree": 1, "disagree": 0}}, "all methods": {"on_each_member's_sign": {"agree": 2, "disagree": 0}, "on_each_pair's_order": {"agree": 0, "disagree": 0, "too_close_to_tell": 1}}, "HSE06-D3(BJ) against r²SCAN+rVV10": {"on_each_member's_sign": {"agree": 2, "disagree": 0}, "on_each_pair's_order": {"agree": 1, "disagree": 0}, "mean_difference": 0.085, "mean_absolute_difference_as_percent_of_the_mean_size": 11.6, "mean_absolute_difference_in_changes_between_members_as_percent_of_their_mean_size": 56.2}, "rev-vdW-DF2 against r²SCAN+rVV10": {"on_each_member's_sign": {"agree": 2, "disagree": 0}, "on_each_pair's_order": {"agree": 1, "disagree": 0}, "mean_difference": 0.185, "mean_absolute_difference_as_percent_of_the_mean_size": 25.3, "mean_absolute_difference_in_changes_between_members_as_percent_of_their_mean_size": 31.3}, "RPBE against r²SCAN+rVV10": {"on_each_member's_sign": {"agree": 2, "disagree": 0}, "on_each_pair's_order": {"agree": 0, "disagree": 0, "too_close_to_tell": 1}, "mean_difference": 0.625, "mean_absolute_difference_as_percent_of_the_mean_size": 85.6, "mean_absolute_difference_in_changes_between_members_as_percent_of_their_mean_size": 81.2}}}]}